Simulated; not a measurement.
{"formula": "Ti2NbBi", "space_group": "P4/mmm", "property": "optical response and colour of a metal", "method": {"name": "r²SCAN", "program": "dft", "known_error": "In our tests on 21 metals, its reflectance near 633 nm missed the measured one by 4 percentage points in the median, but by 19 to 28 in copper, TiN and AuAl₂, and in an earlier test by 38 in VN."}, "notes": ["The spectrum is that of independent particles, without local fields or spin–orbit coupling. The free electrons' damping isn't calculated, but taken as 0.1 eV. The transitions between bands are smeared by 0.1 eV, and their lifetimes, which would smooth peaks and dips, are left out.", "A reflectance is a flat surface's at normal incidence, and the colour is that of its mirror reflection in daylight. They and ε are means over polarisations. The film is free-standing and has that mean ε, and the sunlight is AM1.5G. The sphere is far smaller than the wavelength, and a value for a range is a mean over photon energy.", "The lowest plasmon is taken as the first energy at which ε₁ rises through zero with an ε₂ under 2, or under 5 if that zero is sharp. The strongest peak of energy loss can lie far higher. Over 8 eV ε₁ often grazes zero, so the plasmon can be many eV wide, and another zero could have counted. Its energy hasn't been tested against measurement."], "values": {"unscreened_plasma_energy_of_free_electrons_eV": 3.83, "least_unscreened_plasma_energy_over_polarisations_eV": 3.42, "polarisation_of_plasmon_and_onset": "along c", "lowest_plasmon_eV": 17.56, "interband_onset_eV": null, "reflectance_percent": {"450 nm": 52, "550 nm": 55, "633 nm": 53, "650 nm": 54}, "permittivity_at_633_nm": {"ε1": 6.2, "ε2": 25}, "interband_ε2": {"0.5 eV": 20, "0.75 eV": 36, "1 eV": 42, "1.25 eV": 38, "1.5 eV": 28, "2 eV": 25, "3 eV": 19, "5 eV": 11}, "colour_CIELAB": {"L*": 79, "a*": -1, "b*": 2, "C*": 3}, "sunlight_absorbed_by_an_opaque_piece_percent": 43, "daylight_through_a_10_nm_film_percent": 18, "width_of_hyperbolic_range_eV": 0.0, "absorption_of_a_small_sphere_in_water_um2_per_um3": {"400 to 700 nm": 11, "700 to 1350 nm": 4.1}, "mean_interband_ε2_from_800_to_2500_nm": 35}, "structure": {"cell": {"a": 3.524, "c": 6.101}, "sites": [["Ti", "2g", 0, 0, 0.2335], ["Nb", "1c", 0.5, 0.5, 0], ["Bi", "1d", 0.5, 0.5, 0.5]], "relaxed_in": "r²SCAN", "starting_structure": "a calculated one from the Open Quantum Materials Database"}, "ground_state": {"method": "r²SCAN", "program": "dft", "energy_above_hull_meV_per_atom": 19, "magnetic_order": "none"}, "notes_on_the_results": {"notes": ["The free electrons' plasma energy is 3.83 eV (3.4 across c and 4.5 along c). The plasmon is given for light polarised along c, where the crystal conducts best. That polarisation's ε₁ first rises through zero at 0.57 eV, but with an ε₂ of 27 that is too damped to count as a plasmon. The lowest zero that is sharp, or has little loss, is the plasmon at 17.56 eV.", "Up to 8 eV, the mean ε₂ of the transitions between bands has a local peak of 42 at 1.0 eV. For light polarised along c, the ε₂ of the transitions between bands is already over 1 at 0.3 eV, the lowest energy that is looked at, so no onset is given. A clear window, in which it stays under 1 just above the plasmon, is looked for only where the plasmon lies under 5 eV.", "At 633 nm, depending on the polarisation, it reflects 56% across c and 49% along c, a contrast of 7 points.", "The absorption of a small sphere of it in water has no strong, clear peak between 0.5 and 5 eV, but rises to 47 μm² per μm³ by 5 eV. The sphere's plasmon needs ε₁ near −3.5 and a small ε₂.", "From 1.31 eV to 1.75 eV, ε₁ is negative for one polarisation and positive for another, and that is the widest of several such stretches. But to count as hyperbolic it has to be larger in size than ε₂ in both, and no such range is 0.05 eV wide. Within that stretch it comes nearest at 1.55 eV, where ε is 8.8 + 29i across c and −7.5 + 24i along c."]}, "run_times": {"this_property": ["r²SCAN single point with independent-particle optics (4 atoms, 720 k-points, 180-point k-mesh for the optics, 65 bands, k·p interpolation between the k-points): 28 s on 4 vCPUs (AMD EPYC)."]}}